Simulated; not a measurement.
{"material": "amorphous SiO₂/largely crystalline HfO₂ with an oxide layer of Sc", "family": "dipole layers between amorphous silica and largely crystalline hafnia", "design": {"dopant": "Sc", "codopant": null, "share": 50}, "added_cations_1e14_per_cm2": {"Sc": 7.26}, "method": "Learned potentials made this structure. NEP89 quenched the two films, and PET-MAD relaxed them, and then, with every mass set to 25 u, melted the middle of the stack at 5000 K, held it at 3200 K for 4.5 ps, cooled it to 1400 K in 9 ps and then to 100 K, and relaxed it. r²SCAN at 500 eV (PAW, Γ point, dipole correction) then relaxed it for up to 12 steps, towards 0.12 eV/Å. Atoms tagged 0 stayed where the potentials put them, and those tagged 2 moved as one body. The undoped stacks' and crystalline oxides' values were calculated beforehand in the DFT code, with the same PAW files. A threshold shift is the vacuum step of a blank, which is the same stack with a layer of HfO₂, less this stack's.", "check_against_measurements": "This method missed its check: for six elements, differences between mean shifts were 0.32 V off, where 0.25 was allowed and predicting no change gives 0.44. That supports a large change's direction, and not its size. The other quantities are unchecked. Measured with Sc alone, in other stacks: −0.05 V for a whole film of its oxide, with fixed charge taken out (Adachi et al., ECS Transactions 11(4), 157, 2007).", "limits": "There is no silicon channel, gate metal or fixed charge, and the layer was put at the interface by hand. The potentials have no explicit long-range electrostatics. PET-MAD's energies favour large dipoles more than r²SCAN's do, so it probably exaggerates differences between layers. The slab's free faces can set its gap. The melt's height is fixed by an assumed volume for each oxide, which the added thickness mostly repeats.", "note": "This is one small glass. Its step scatters from glass to glass by 0.6 to 1.2 V, depending on the layer, so only the mean of many is a prediction. A state's shares are as the DFT code divides it among the atoms, and another division would give other shares.", "zero_of_the_shifts": "The blank only adds HfO₂ to HfO₂, which should shift nothing, yet its vacuum step lies 0.26 ± 0.05 V from that of the stack with no layer, for an unknown cause. So the zero of these shifts is unsure by about that much, and those from the blank were mostly more negative than the measured ones. This layer's mean shift is negative from the blank and positive from the stack with no layer, so the calculation doesn't show which way it moves a threshold.", "threshold_shift_of_all_cells_V": {"mean": -0.062, "standard_error": 0.065, "cells": 127, "mean_from_the_stack_with_no_layer": 0.209}, "r2SCAN": {"vacuum_step_hafnia_less_silica_eV": -0.97, "slab_gap_eV": 3.979, "highest_filled_state_shares": {"Si": 0.0, "O": 0.95, "Hf": 0.05, "Sc": 0.0}, "lowest_empty_state_shares": {"Si": 0.01, "O": 0.25, "Hf": 0.03, "Sc": 0.71}, "threshold_shift_V": -1.122, "largest_force_left_eV_per_angstrom": 0.069, "dopants": {"Sc": {"effective_coordination_number": 4.9, "oxygen_bond_angstrom": 2.067, "share_of_its_oxygens_on_Si": 0.37, "share_of_its_oxygens_on_Hf": 0.67}}, "Si_O_Si_bridges": 42, "oxygens_on_one_Si": 12, "O_O_bonds": 0}, "structure_from_the_learned_potentials": {"cell_angstrom": [10.5, 10.5, 29.0], "elements": "Si O Si Si Si O O O O Si O O Si O O O O O Si O O Si O O Si Si O Si O Si O O O O Si O O Si O Si O O O Si Si O Si Si Si O Si O O O Si O O O O O O O O Si O O O O O Si O O O Hf Hf Hf Hf Hf Hf O Hf O Hf O O O O O Hf Hf O O O O Hf O O O Hf O O O O O Hf O O O O Hf Hf Hf Hf O O O O O O O O Hf O Hf O O O Hf O O O O Hf O O O O Hf O Hf O O Hf O O O O Sc Sc O Sc O Sc Sc O O O O Sc Sc O Sc O O", "tags": "11110110001110111110001100100110001001000111100100111100011001000011011112122121111121212221122221111212121121221211221111211221112211222222122211111111111111111111", "positions_angstrom": [[7.89, 8.912, 12.307], [8.905, 10.199, 12.423], [5.416, 6.502, 11.354], [2.666, 7.911, 9.555], [8.864, 7.868, 6.606], [0.179, 1.564, 11.442], [0.184, 3.846, 12.624], [5.533, 2.681, 6.943], [7.373, 4.471, 6.303], [2.384, 2.802, 9.159], [2.116, 8.902, 19.426], [9.265, 3.663, 10.449], [2.406, 4.826, 14.029], [10.433, 10.126, 8.834], [3.379, 9.378, 9.636], [8.615, 1.051, 10.087], [8.293, 8.413, 10.788], [3.08, 1.559, 9.916], [7.681, 7.424, 9.655], [9.747, 3.645, 5.655], [7.304, 3.575, 8.748], [9.928, 2.061, 6.035], [6.264, 6.062, 12.628], [8.172, 7.922, 13.517], [4.35, 5.27, 9.063], [6.373, 3.944, 7.454], [1.879, 7.638, 10.942], [0.784, 9.171, 7.822], [3.167, 4.187, 8.944], [9.824, 2.962, 13.708], [1.135, 4.808, 15.007], [6.188, 0.344, 5.925], [8.029, 0.079, 7.77], [1.421, 7.861, 8.508], [0.13, 3.189, 11.14], [2.064, 2.247, 7.696], [4.922, 0.519, 8.277], [5.372, 0.261, 12.67], [10.311, 8.581, 6.685], [8.949, 4.845, 6.436], [3.718, 6.763, 9.143], [8.944, 3.723, 14.825], [8.516, 1.264, 15.897], [8.542, 4.489, 9.292], [4.131, 0.322, 9.711], [1.906, 10.106, 7.139], [2.13, 1.106, 6.562], [9.128, 1.062, 11.641], [5.07, 1.144, 6.777], [5.334, 5.141, 7.795], [1.287, 8.616, 14.959], [4.149, 7.336, 12.056], [4.989, 0.464, 11.084], [8.128, 5.895, 9.931], [7.746, 10.481, 6.164], [3.649, 1.097, 5.979], [9.071, 6.394, 5.931], [5.016, 5.13, 10.539], [8.656, 2.203, 12.788], [9.815, 1.931, 7.664], [0.899, 1.515, 5.564], [1.883, 8.193, 13.49], [9.45, 4.824, 7.993], [9.256, 0.728, 8.603], [8.181, 7.773, 8.091], [7.981, 8.925, 5.725], [2.204, 5.704, 12.699], [6.252, 1.442, 13.361], [8.751, 1.072, 5.447], [2.538, 7.246, 12.349], [6.112, 7.424, 10.155], [1.251, 3.445, 10.081], [1.968, 6.157, 19.848], [7.197, 9.026, 23.124], [3.83, 9.99, 19.404], [8.947, 6.442, 22.025], [5.445, 1.19, 22.022], [3.754, 4.933, 19.387], [5.445, 6.44, 22.026], [6.031, 4.036, 15.05], [7.183, 4.734, 19.436], [6.07, 7.347, 15.792], [7.071, 2.321, 14.918], [7.517, 8.696, 17.596], [1.944, 10.321, 23.493], [8.958, 3.615, 19.601], [0.2, 5.033, 21.546], [3.725, 5.359, 14.859], [0.196, 9.029, 23.124], [1.945, 6.44, 22.029], [0.193, 10.283, 21.54], [9.058, 0.873, 19.824], [0.311, 1.796, 14.304], [3.694, 10.278, 21.538], [0.196, 3.777, 23.126], [7.197, 2.303, 21.734], [1.944, 2.627, 23.55], [5.401, 6.167, 19.869], [5.568, 7.468, 17.871], [1.929, 10.125, 15.26], [7.181, 6.196, 18.095], [8.947, 7.878, 23.552], [5.55, 8.838, 19.451], [5.445, 10.319, 23.495], [7.3, 9.957, 19.434], [0.197, 7.559, 21.734], [1.987, 3.631, 19.492], [0.151, 3.409, 17.601], [8.944, 10.319, 23.499], [0.217, 10.035, 19.41], [8.947, 1.191, 22.024], [3.696, 9.026, 23.123], [8.999, 7.353, 18.281], [1.946, 7.88, 23.553], [5.404, 0.893, 19.927], [3.76, 6.392, 17.906], [7.198, 10.276, 21.539], [3.695, 7.553, 21.737], [0.139, 8.589, 17.943], [4.067, 9.041, 17.391], [7.14, 0.89, 18.107], [5.556, 2.166, 18.273], [0.195, 2.311, 21.732], [1.944, 2.202, 18.079], [9.022, 6.114, 19.905], [7.197, 7.553, 21.735], [8.943, 5.069, 23.496], [1.895, 7.399, 18.046], [1.865, 0.958, 19.801], [4.043, 0.214, 13.663], [5.446, 2.627, 23.549], [3.692, 5.026, 21.543], [0.201, 4.669, 19.47], [5.419, 3.636, 19.673], [7.193, 5.027, 21.541], [3.695, 2.304, 21.735], [5.444, 5.068, 23.498], [3.694, 3.775, 23.126], [8.947, 2.628, 23.552], [1.943, 1.192, 22.021], [3.811, 3.556, 17.662], [5.446, 7.878, 23.549], [7.196, 3.775, 23.124], [1.946, 5.07, 23.505], [2.927, 3.284, 13.738], [3.711, 0.97, 18.012], [2.665, 1.889, 15.931], [10.294, 0.424, 15.774], [2.315, 1.408, 13.997], [0.296, 0.83, 17.722], [4.13, 3.411, 15.666], [1.796, 7.564, 16.043], [8.047, 8.089, 15.446], [8.828, 2.134, 18.159], [10.188, 9.036, 15.088], [8.965, 8.838, 19.76], [0.276, 6.004, 17.935], [5.413, 1.703, 16.076], [10.133, 4.944, 16.171], [5.647, 5.917, 14.468], [7.168, 3.384, 17.787], [3.881, 0.092, 16.12], [6.354, 9.449, 12.57], [9.014, 6.638, 16.226]]}, "structure_after_r2SCAN": {"cell_angstrom": [10.5, 10.5, 29.0], "elements": "Si O Si Si Si O O O O Si O O Si O O O O O Si O O Si O O Si Si O Si O Si O O O O Si O O Si O Si O O O Si Si O Si Si Si O Si O O O Si O O O O O O O O Si O O O O O Si O O O Hf Hf Hf Hf Hf Hf O Hf O Hf O O O O O Hf Hf O O O O Hf O O O Hf O O O O O Hf O O O O Hf Hf Hf Hf O O O O O O O O Hf O Hf O O O Hf O O O O Hf O O O O Hf O Hf O O Hf O O O O Sc Sc O Sc O Sc Sc O O O O Sc Sc O Sc O O", "tags": "11110110001110111110001100100110001001000111100100111100011001000011011112122121111121212221122221111212121121221211221111211221112211222222122211111111111111111111", "positions_angstrom": [[8.232, 8.754, 12.22], [9.227, 10.058, 12.347], [5.591, 6.514, 11.25], [2.663, 7.893, 9.552], [8.864, 7.868, 6.606], [0.293, 1.512, 11.208], [0.467, 3.719, 12.511], [5.533, 2.681, 6.943], [7.373, 4.471, 6.303], [2.384, 2.802, 9.159], [2.862, 8.486, 19.221], [9.232, 3.635, 10.496], [3.002, 4.498, 13.807], [10.433, 10.126, 8.834], [3.33, 9.386, 9.656], [8.614, 0.996, 10.103], [8.566, 8.296, 10.695], [3.115, 1.576, 9.944], [7.781, 7.39, 9.622], [9.747, 3.645, 5.655], [7.304, 3.575, 8.748], [9.928, 2.061, 6.035], [6.538, 6.068, 12.442], [8.56, 7.763, 13.404], [4.35, 5.27, 9.063], [6.373, 3.944, 7.454], [1.957, 7.451, 10.932], [0.784, 9.171, 7.822], [3.167, 4.187, 8.944], [10.35, 2.735, 13.652], [1.756, 4.368, 14.804], [6.188, 0.344, 5.925], [8.029, 0.079, 7.77], [1.421, 7.861, 8.508], [0.161, 3.147, 11.032], [2.064, 2.247, 7.696], [4.922, 0.519, 8.277], [5.739, 0.076, 12.513], [10.311, 8.581, 6.685], [8.949, 4.845, 6.436], [3.718, 6.763, 9.143], [9.539, 3.438, 14.841], [9.1, 0.932, 15.645], [8.554, 4.456, 9.296], [4.144, 0.303, 9.709], [1.906, 10.106, 7.139], [2.13, 1.106, 6.562], [9.312, 0.941, 11.582], [5.07, 1.144, 6.777], [5.334, 5.141, 7.795], [1.79, 8.306, 14.921], [4.349, 7.35, 11.93], [5.092, 0.347, 11.025], [8.141, 5.854, 9.926], [7.746, 10.481, 6.164], [3.649, 1.097, 5.979], [9.071, 6.394, 5.931], [5.111, 5.143, 10.484], [9.032, 2.029, 12.854], [9.815, 1.931, 7.664], [0.899, 1.515, 5.564], [2.159, 7.93, 13.398], [9.45, 4.824, 7.993], [9.256, 0.728, 8.603], [8.181, 7.773, 8.091], [7.981, 8.925, 5.725], [2.684, 5.444, 12.543], [6.674, 1.246, 13.11], [8.751, 1.072, 5.447], [2.79, 7.03, 12.241], [6.219, 7.48, 10.065], [1.156, 3.493, 9.884], [2.7, 5.722, 19.622], [7.943, 8.564, 22.889], [4.554, 9.594, 19.158], [9.693, 5.98, 21.79], [6.191, 0.729, 21.787], [4.476, 4.501, 19.159], [6.191, 5.978, 21.791], [6.634, 3.731, 14.814], [7.895, 4.317, 19.2], [6.724, 6.969, 15.656], [7.66, 2.018, 14.688], [8.238, 8.324, 17.402], [2.69, 9.859, 23.258], [9.665, 3.194, 19.38], [0.946, 4.572, 21.31], [4.316, 5.018, 14.644], [0.942, 8.567, 22.89], [2.691, 5.979, 21.794], [0.938, 9.821, 21.305], [9.769, 0.451, 19.599], [0.862, 1.525, 14.064], [4.44, 9.816, 21.303], [0.942, 3.315, 22.891], [7.943, 1.842, 21.499], [2.689, 2.165, 23.315], [6.129, 5.731, 19.628], [6.266, 7.053, 17.699], [2.451, 9.81, 15.175], [7.914, 5.813, 17.894], [9.693, 7.416, 23.317], [6.266, 8.422, 19.246], [6.191, 9.857, 23.26], [8.012, 9.556, 19.2], [0.943, 7.097, 21.499], [2.715, 3.205, 19.283], [0.865, 3.028, 17.409], [9.69, 9.858, 23.264], [0.931, 9.634, 19.191], [9.693, 0.729, 21.789], [4.442, 8.565, 22.888], [9.727, 6.962, 18.096], [2.692, 7.419, 23.318], [6.128, 0.469, 19.677], [4.473, 5.993, 17.688], [7.944, 9.815, 21.304], [4.441, 7.091, 21.502], [0.874, 8.185, 17.776], [4.792, 8.68, 17.164], [7.852, 0.502, 17.873], [6.259, 1.764, 18.029], [0.941, 1.849, 21.496], [2.628, 1.802, 17.867], [9.762, 5.678, 19.681], [7.943, 7.092, 21.5], [9.689, 4.607, 23.261], [2.617, 6.99, 17.873], [2.584, 0.526, 19.561], [4.527, -0.071, 13.619], [6.192, 2.165, 23.314], [4.438, 4.564, 21.308], [0.918, 4.243, 19.25], [6.135, 3.207, 19.45], [7.939, 4.566, 21.306], [4.441, 1.842, 21.5], [6.19, 4.606, 23.264], [4.44, 3.314, 22.891], [9.693, 2.166, 23.317], [2.689, 0.731, 21.786], [4.525, 3.188, 17.44], [6.192, 7.416, 23.314], [7.942, 3.313, 22.889], [2.692, 4.608, 23.27], [3.507, 2.969, 13.45], [4.392, 0.594, 17.773], [3.282, 1.591, 15.728], [10.872, 0.141, 15.575], [2.857, 1.142, 13.839], [0.941, 0.462, 17.51], [4.761, 3.077, 15.45], [2.43, 7.2, 15.869], [8.678, 7.772, 15.349], [9.522, 1.749, 17.949], [10.699, 8.715, 15.071], [9.672, 8.424, 19.56], [0.988, 5.618, 17.745], [6.042, 1.347, 15.842], [10.81, 4.614, 16.027], [6.223, 5.634, 14.296], [7.86, 2.998, 17.544], [4.496, -0.268, 15.886], [6.682, 9.26, 12.37], [9.724, 6.305, 16.029]]}, "run_times": ["melt and quench of 2 cells with the learned potential PET-MAD, 64 runs (164 atoms): 3,988 to 5,623 s each on 4 vCPUs (AMD EPYC).", "r²SCAN relaxation, 127 runs (164 atoms): 100 to 1,087 s each on 16 vCPUs (AMD EPYC, Intel Xeon).", "HSE06 single point, 4 runs (164 atoms): 388 to 533 s each on 16 vCPUs (AMD EPYC)."]}